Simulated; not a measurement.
{"formula": "Ca3NbN3", "space_group": "Cmcm", "property": "elastic stiffness", "method": {"name": "r²SCAN, from the stresses under strains of about 1% with the atoms relaxed, at 0 K", "program": "dft", "known_error": "In our tests of r²SCAN on semiconductors and insulators without moments, the bulk modulus was typically 6% from the measured one (167 crystals), and the shear modulus 4%, mostly too high (57)."}, "notes": ["The constants are the independent ones, in Voigt's notation, with x along a and y in the plane of a and b.", "The first three moduli are a polycrystal's, as Hill's means of Reuss's and Voigt's bounds, and they give the sound speeds and the Debye temperature. The hydrostatic bulk modulus is a single crystal's, in the limit of zero pressure. The minimum conductivity is Cahill's estimate of what vibrations alone would carry in the same solid fully disordered, at high temperature, and isn't the crystal's.", "An elastically stable crystal can still have unstable vibrations."], "values": {"bulk_modulus_GPa": 86.3, "shear_modulus_GPa": 48.1, "young_modulus_GPa": 122, "poisson_ratio": 0.26, "elastically_stable": true, "elastic_constants_GPa": {"C11": 163, "C12": 82.0, "C13": 55.8, "C22": 116, "C23": 45.4, "C33": 147, "C44": 55.2, "C55": 54.2, "C66": 61.1}, "density_g_per_cm3": 3.55, "hydrostatic_bulk_modulus_GPa": 84.6, "bulk_modulus_bounds_GPa": [84.6, 88.0], "shear_modulus_bounds_GPa": [46.0, 50.3], "universal_anisotropy_index": 0.5, "bulk_over_shear_modulus": 1.79, "young_moduli_along_x_y_z_GPa": [100, 72.7, 123], "linear_compressibilities_along_x_y_z_per_TPa": [1.82, 5.59, 4.4], "longitudinal_sound_speed_km_per_s": 6.51, "transverse_sound_speed_km_per_s": 3.68, "mean_sound_speed_km_per_s": 4.1, "debye_temperature_K": 474, "minimum_lattice_thermal_conductivity_W_per_m_K": 1.2}, "structure": {"cell": {"a": 8.756, "b": 10.628, "c": 5.134}, "sites": [["Ca", "4c", 0, 0.107, 0.25], ["Ca", "8g", 0.2201, 0.3885, 0.25], ["Nb", "4c", 0, 0.6915, 0.25], ["N", "4c", 0, 0.8739, 0.25], ["N", "8g", 0.2033, 0.6175, 0.25]], "relaxed_in": "r²SCAN", "starting_structure": "a calculated one from the Open Quantum Materials Database"}, "ground_state": {"method": "r²SCAN", "program": "dft", "energy_above_hull_meV_per_atom": 5, "magnetic_order": "none"}, "notes_on_the_results": {"notes": ["The remaining notes are on the crystal's structure and ground state.", "At its size, the gap in r²SCAN is typically 20 to 40% too narrow, by our tests, and can be under half the real one."]}, "run_times": {"this_property": ["r²SCAN relaxation in a fixed cell for the elastic constants, 7 runs (14 atoms, 200 k-points): from 14 s (3 steps) to 47 s (5 steps) on 16 vCPUs (AMD EPYC), summing to 3.0 min."]}}